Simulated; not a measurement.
{"formula": "La2MgCu", "space_group": "P4/mmm", "property": "plasma frequency and Fermi velocity", "method": {"name": "r²SCAN", "program": "The DFT code and BoltzTraP2 26.3.1", "known_error": "In our tests on 28 metals, its plasma frequencies missed the measured ones by 13% in the median and were mostly too high, most of all in the magnets Fe and FeSn, at 1.7 and 2.6 times the measured."}, "notes": ["BoltzTraP2 interpolated the bands from 192 irreducible k-points. The sums over the Fermi surface are at 300 K, without spin–orbit coupling. The plasma frequency is Drude's, unscreened. All electrons are taken to have one mean free path λ, which isn't calculated. Correlations that make electrons heavier are left out."], "values": {"plasma_frequency_eV": 3.93, "rms_fermi_velocity_1e5_m_per_s": 3.75, "resistivity_times_mean_free_path_1e-16_ohm_m2": 13.6, "lowest_plasma_frequency_eV": 3.83, "highest_plasma_frequency_eV": 3.98, "resistivity_times_mean_free_path_along_best_axis_1e-16_ohm_m2": 12.6, "resistivity_times_mean_free_path_along_worst_axis_1e-16_ohm_m2": 16.2}, "structure": {"cell": {"a": 3.756, "c": 7.864}, "sites": [["La", "2g", 0, 0, 0.2884], ["Mg", "1c", 0.5, 0.5, 0], ["Cu", "1d", 0.5, 0.5, 0.5]], "relaxed_in": "r²SCAN", "starting_structure": "a calculated one from the Alexandria database"}, "ground_state": {"method": "r²SCAN", "program": "dft", "energy_above_hull_meV_per_atom": 36, "magnetic_order": "none"}, "notes_on_the_results": {"notes": ["The plasma frequency is 3.98 eV in the ab plane and 3.83 along c, with a root mean square of 3.93. On their own k-mesh, these sums have 1.17 states per eV and atom at the Fermi level.", "The resistivity times λ is 12.6 × 10⁻¹⁶ Ω m² in the ab plane and 16.2 along c, with a harmonic mean of 13.6."]}, "run_times": {"this_property": ["r²SCAN single point with band energies, 3 runs (4 atoms, 384 k-points): from 12 s (bands at 75 k-points) to 18 s (bands at 320 k-points) on 4 vCPUs (AMD EPYC), summing to 43 s.", "BoltzTraP2, band interpolation and Boltzmann transport, 2 runs (4 atoms, 4 bands): 4 s (192 irreducible k-points) and 5 s (75 irreducible k-points) on 4 vCPUs (AMD EPYC).", "Together these used 3.5 vCPU-minutes."]}}